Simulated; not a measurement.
{"formula": "AgCuIn2S4", "space_group": "I-4", "property": "second-order optical susceptibility", "method": {"name": "r²SCAN perturbation theory to third order, for the electrons at low frequency with the ions held", "program": "The DFT code, with our own scripts for the figures over directions", "known_error": "The error of these figures isn't known, since our tests against measurement counted no such run."}, "notes": ["The response has local fields but no excitons, and keeps r²SCAN's own gap, which is about 0.4 eV on its k-mesh, though a mesh can miss the band edges.", "Where copper's 3d shell is filled, it lies too high in r²SCAN, which tends to make the gap far too narrow, so the electrons' response may be several times too large.", "The remaining notes are on the crystal's structure and ground state.", "r²SCAN puts Cu's and Ag's filled d levels too high, so such a compound's gap is typically 0.6 to 1.1 eV too narrow, and can close."], "caution": "Some of these results are doubtful; see the notes after them.", "structure": {"cell": {"a": 5.67, "c": 11.361}, "sites": [["Ag", "2a", 0, 0, 0], ["Cu", "2c", 0, 0.5, 0.25], ["In", "2b", 0, 0, 0.5], ["In", "2d", 0, 0.5, 0.75], ["S", "8g", 0.2318, 0.2588, 0.3668]], "relaxed_in": "r²SCAN", "starting_structure": "a calculated one from the Materials Project"}, "values": {"powder_d_pm_per_V": null, "largest_d_with_pump_and_harmonic_polarised_alike_pm_per_V": null}, "ground_state": {"method": "r²SCAN", "program": "dft", "energy_above_hull_meV_per_atom": 6, "magnetic_order": "none"}, "notes_on_the_results": {"notes": ["This run failed a check, so its figures are only in these notes, as calculated, and aren't given as values. In r²SCAN the least direct gap is only 0.44 eV, which is too small for us to rely on a response of third order.", "d = χ⁽²⁾/2 in pm/V, with x, y and z along a, b and c: d₃₁ = +27.6, d₁₄ = −4.68, and symmetry gives the rest.", "Kurtz and Perry's root mean square over orientations, as for a powder, is 23.6 pm/V. With the pump and its harmonic polarised alike, d reaches 32.3 pm/V, at θ = 55° from z and φ = −5° from x.", "The electrons' refractive index at low frequency is 2.858 for light polarised across c and 2.855 along it. Miller's ratio, the powder's d over the cube of the mean susceptibility of 7.16, is 0.064 pm/V. The run bounds its own numerical error at 0.49 pm/V in an entry of d."]}, "run_times": {"this_property": ["r²SCAN DFPT Raman tensors and χ⁽²⁾ with their ground state (8 atoms, 4×4×4 k-mesh, 1,200-point k-mesh for the field's response in a reduced basis): 57 min on 16 vCPUs (AMD EPYC)."]}}